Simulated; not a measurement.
{"formula": "KAmNb4O12", "space_group": "Amm2", "property": "relaxed structure and formation energy", "method": {"name": "r²SCAN", "program": "dft", "known_error": "On compounds of Pa to Cm in our tests, with or without rVV10, it missed over 50 measured formation enthalpies by 0.07 to 0.08 eV per atom and 147 volumes by 2.2% on average."}, "notes": ["DFT took every step of the relaxation. No distortion of lower symmetry was looked for, except any that an order of spins or orbitals brings, so the crystal may be unstable against one.", "The values with spin–orbit coupling rest on a further run, with no atom moved and the spins started along c. All the others leave it out. With Pa to Cm we haven't tested the coupling's effect on the formation energy against measurement, and it can differ much between functionals and between programs.", "The hull is built from a list of measured and predicted phases of these elements, in the same method. Most of those were relaxed by a learned potential and then loosely by DFT, which in a few left the potential's cell as it was.", "In our tests the cohesive energies of 22 transition metals missed by 0.4 eV per atom on average, and a compound carries its elements' errors in proportion.", "In our tests the cohesive energies of Th to Cm missed by up to 1 eV per atom.", "The density takes Am's mass number as 243.", "A label such as O1 counts that element's sites, in the structure's order.", "The formation energy is relative to bcc K, distorted double hcp Am (antiferromagnetic in r²SCAN, unlike the real metal), bcc Nb and O₂ molecules.", "Our list of phases has no other structure of this formula, so none was compared.", "Nearly all the compounds of Am from which the hull is built are copies of like elements' compounds, so a missing competing phase is likelier than usual.", "A partly filled 5f shell has several states in r²SCAN, and a calculation can end in one that is up to 0.1 eV per atom above the lowest, with another gap and another ranking of the magnetic orders. In our tests against measurement, r²SCAN bound trivalent americium too weakly, by about 0.8 eV for each Am atom, and tetravalent by 0.4. So it can make americium divalent where it really isn't.", "The moments on americium are the spins alone, without the orbital moment. In trivalent americium, the usual kind, the orbital moment cancels the spin, so americium may really have no moment.", "Americium has no stable isotope, so this crystal is radioactive.", "With spin–orbit coupling a gap in r²SCAN is usually too narrow, so it needn't be nearer the real one than the gap without.", "r²SCAN can choose the wrong magnetic order, or give one to a crystal that really has none."], "caution": "Some of these results are doubtful; see the notes after them.", "structure": {"cell": {"a": 7.812, "b": 7.803, "c": 7.999}, "sites": [["K", "2a", 0, 0, -0.0023], ["Am", "2b", 0.5, 0, 0.4796], ["Nb", "8f", 0.2487, 0.2493, 0.7475], ["O", "4c", 0.2288, 0, 0.2404], ["O", "4c", 0.2994, 0, 0.7142], ["O", "4d", 0, 0.2191, 0.7344], ["O", "4e", 0.5, 0.2089, 0.2407], ["O", "8f", 0.2652, 0.2525, 0.983]], "relaxed_in": "r²SCAN", "before_relaxation": {"source": "a guess, made by putting other elements into another crystal's structure, with its cell estimated from like compounds, by learned potentials and a fit to DFT's volumes", "space_group": "Amm2", "cell": {"a": 7.885, "b": 7.811, "c": 7.841}, "sites": [["K", "2a", 0, 0, 0], ["Am", "2b", 0.5, 0, 0.4779], ["Nb", "8f", 0.2485, 0.249, 0.7459], ["O", "4c", 0.2261, 0, 0.2451], ["O", "4c", 0.3025, 0, 0.709], ["O", "4d", 0, 0.2175, 0.7344], ["O", "4e", 0.5, 0.2047, 0.2445], ["O", "8f", 0.2631, 0.2474, 0.983]]}}, "values": {"formation_energy_eV_per_atom": -2.888, "energy_above_hull_meV_per_atom": 77, "cohesive_energy_eV_per_atom": 6.39, "band_gap_eV": 0.5, "density_g_per_cm3": 5.76, "volume_Å3_per_atom": 13.55, "magnetic_order": "ferromagnetic", "kind_of_order_is_decided_in_this_method": false, "net_moment_μB_per_formula_unit": 6.0, "formation_energy_with_spin_orbit_eV_per_atom": -2.894, "band_gap_with_spin_orbit_eV": 0.38, "dimensions_of_bonding": 3, "is_polar": true, "nearest_neighbours_Å": {"Nb–O": 1.89, "Am–O": 2.44, "K–O": 2.64}, "neighbours": {"K": "12 O (10 at 2.64 to 2.90 and 2 at 3.26 Å) [KO₁₂ cuboctahedron]", "Am": "12 O at 2.44 to 3.09 Å [AmO₁₂ cuboctahedron]", "Nb": "6 O at 1.89 to 2.12 Å [NbO₆ octahedron, uneven bonds, angles 81 to 98°]", "O1": "2 Nb at 1.96 Å (170° apart), 1 K at 2.64 Å and 1 Am at 2.86 Å", "O2": "2 Nb at 2.00 Å (152° apart), 1 Am at 2.44 Å and 1 K at 3.26 Å", "O3": "2 Nb at 1.96 Å (165° apart) and 2 K at 2.71 and 2.90 Å", "O4": "2 Nb at 1.99 Å (161° apart) and 2 Am at 2.51 and 3.09 Å", "O5": "2 Nb at 1.89 and 2.12 Å (172° apart), 1 Am at 2.66 Å and 1 K at 2.86 Å"}, "shortest_distances_of_other_pairs_Å": {"Am–Nb": 3.34, "K–Nb": 3.4, "Nb–Nb": 3.89}, "lowest_mixture_of_other_formulas": [{"formula": "KNb5O13", "space_group": "Pbcm", "share_of_atoms": 0.528, "formation_energy_eV_per_atom": -2.877, "structure_is_from": "the Materials Project"}, {"formula": "AmNbO4", "space_group": "C2/c", "share_of_atoms": 0.333, "formation_energy_eV_per_atom": -3.183, "structure_is_by_analogy": true}, {"formula": "KNbO3", "space_group": "R3m", "share_of_atoms": 0.139, "formation_energy_eV_per_atom": -2.777, "structure_is_from": "the Materials Project"}], "energy_above_that_mixture_meV_per_atom": 77}, "notes_on_the_results": {"notes": ["The lowest orders that were compared lie within 1 meV per magnetic atom of each other, so in this method the crystal would order only below about 10 K, if at all, unless other pairs of spins couple more strongly.", "Through its 12 O, Am shares faces with 8 Nb, and corners with 4 Am. Through its 6 O, Nb shares faces with 2 Am, and corners with 6 Nb (Nb–O–Nb 152 to 172°). That count leaves out K.", "The relaxed crystal is itself among the listed phases, one built by analogy with a form of KNdNb₄O₁₂.", "The magnetic order is undecided, since the lowest states are too close to rank with confidence.", "The gap depends on the order: in r²SCAN and on the same k-points, another state, with opposed spins and no net moment, has a gap that is 0.25 eV wider.", "Whether the band gap is direct is left open, since the calculated cell is nearly 4 copies of a smaller one, whose bands it folds together. r²SCAN puts the filled 5f levels of americium too high and the empty ones too low, so the real gap may be much wider than r²SCAN's, as it was by 1.5 to 2 eV in our tests of three dioxides.", "Spin–orbit coupling changes the gap by at most a third, and on average narrows the direct gaps by under a third of the least one, so the bands are taken not to be inverted by it."]}, "run_times": {"relaxation_and_ground_state": ["r²SCAN single point, 4 runs (18 atoms, spin-polarised): from 73 s (72 k-points, light settings) to 99 s (96 k-points, light settings) on 4 vCPUs (Intel Xeon), summing to 5.5 min.", "r²SCAN single point, 10 runs (spin-polarised): from 27 s (36 atoms, 36 k-points, light settings) to 4.8 min (36 atoms, 128 k-points) on 16 vCPUs (Intel Xeon), summing to 13 min.", "r²SCAN relaxation (18 atoms, 72 k-points, spin-polarised, 10 steps): 80 s on 16 vCPUs (AMD EPYC).", "r²SCAN single point with band energies, 4 runs (18 atoms, spin-polarised): from 37 s (72 k-points, bands at 14 k-points) to 3.0 min (256 k-points, bands at 109 k-points) on 16 vCPUs (Intel Xeon), summing to 6.5 min.", "r²SCAN+SOC single point with band energies, 2 runs (18 atoms, 72 k-points): 2.8 min (bands at 14 k-points) and 12 min (with a search for the band edges over many further k-points) on 16 vCPUs (Intel Xeon).", "Together these used 9.9 vCPU-hours."]}}